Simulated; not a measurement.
{"formula": "Sr2ScHfO6", "space_group": "C2/m", "property": "Bader charges", "method": {"name": "r²SCAN, with Bader's analysis of the density", "program": "our DFT code", "known_error": "In our tests on over 100 crystals, our DFT code's and VASP's mean charges of an element differed by 0.01 e in the median, and by about 0.3 e at most, in perchlorates, where our DFT code's match a calculation with all the electrons."}, "notes": ["A Bader charge is not an oxidation state: in a salt it's usually smaller, and in an alloy it also counts how the atoms share the space.", "Our own script averages the atoms' charges, and gives any maximum of the density on a bond between two like atoms of a non-metal or metalloid to those atoms.", "Electrons between the atoms, as in an electride, count as an atom's unless the density has a maximum there.", "The values leave out spin–orbit coupling.", "The remaining notes are on the crystal's structure and ground state.", "r²SCAN can give a metal moments that are too large, or that the real one lacks, and can choose the wrong order."], "caution": "The crystal's structure or ground state is in some doubt; see the notes after the results.", "values": {"mean_charges_e": {"Sr": 1.63, "Sc": 2.1, "Hf": 2.66, "O": -1.34}, "mean_basin_volumes_Å3": {"Sr": 16.7, "Sc": 8.1, "Hf": 9.7, "O": 14.3}}, "structure": {"cell": {"a": 10.007, "b": 5.782, "c": 5.815, "beta": 125.44}, "sites": [["Sr", "4i", 0.2502, 0, 0.7581], ["Sc", "2a", 0, 0, 0], ["Hf", "2d", 0, 0.5, 0.5], ["O", "4i", 0.2514, 0, 0.3249], ["O", "8j", 0.0397, 0.2509, 0.7882]], "relaxed_in": "r²SCAN", "starting_structure": "a calculated one from the Alexandria database"}, "ground_state": {"method": "r²SCAN", "program": "our DFT code", "energy_above_hull_meV_per_atom": 84, "magnetic_order": "ferromagnetic"}, "notes_on_the_results": {"notes": ["The remaining notes are on the crystal's structure and ground state.", "The crystal's carriers and moments are those of holes in its anions' p bands. A functional without exact exchange spreads such holes too far, and so can a hybrid on the same symmetric structure. A real crystal would probably trap them, on single anions or in bonds between two, and not be a magnetic metal."]}, "run_times": {"this_property": ["Our DFT code, r²SCAN single point with Bader charges (10 atoms, 9×9×9 k-mesh, spin-polarised): 42 s on 16 vCPUs (AMD EPYC)."]}}